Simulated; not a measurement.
{"formula": "K2CuNbS4", "space_group": "Fddd", "property": "relaxed structure and ground state", "method": {"name": "PBEsol", "program": "dft", "in_general": "The crystal is relaxed with density functional theory in a plane-wave PAW code, using PBEsol, a GGA functional, with spin. DFT starts from a learned potential's guess (PET-MAD or PET-OMat) where that lies near the starting structure, and from the starting structure too where the guess goes far. A few collinear magnetic orders are tried wherever a moment survives, and the relaxation keeps the starting symmetry unless such an order lowers it. All this is at 0 K, for perfectly ordered crystals, without zero-point energy, spin–orbit coupling, a Hubbard U or long-range dispersion forces."}, "structure": {"origin_choice": 2, "cell": {"a": 5.491, "b": 12.991, "c": 22.871}, "sites": [["K", "16g", 0.125, 0.125, 0.4461], ["Cu", "8a", 0.125, 0.125, 0.125], ["Nb", "8b", 0.125, 0.125, 0.625], ["S", "32h", 0.1215, 0.2738, 0.9311]], "relaxed_in": "PBEsol", "starting_structure": "a measured one from the Crystallography Open Database", "before_relaxation": {"space_group": "Fddd", "origin_choice": 2, "cell": {"a": 5.585, "b": 13.132, "c": 23.126}, "sites": [["K", "16g", 0.125, 0.125, 0.4465], ["Cu", "8a", 0.125, 0.125, 0.125], ["Nb", "8b", 0.125, 0.125, 0.625], ["S", "32h", 0.1139, 0.274, 0.931]]}}, "values": {"volume_Å3_per_atom": 25.49, "density_g_per_cm3": 2.95, "formation_energy_eV_per_atom": -1.061, "band_gap_eV": 1.95, "least_direct_gap_eV": 2.2, "magnetic_order": "none"}, "measured": ["Measured at an unlisted temperature: a = 5.585 Å, b = 13.132 Å and c = 23.126 Å (Zeitschrift für Kristallographie 211, 931, 1996; COD 8103944). The relaxed volume is 3.8% smaller. In the measured cell, the relaxed fractional coordinates put every atom within 0.05 Å of its measured place."], "notes_on_the_results": {"notes": ["Relaxed K₂CuNbS₄: space group Fddd, 16 atoms in the primitive cell, 25.49 Å³ per atom, 2.95 g/cm³", "Neighbours: K has 8 S at 3.36 to 3.49 Å. Cu has 4 S at 2.31 Å and 2 Nb at 2.75 Å [CuS₄ tetrahedron, angles 106 to 112°]. Nb has 4 S at 2.28 Å and 2 Cu at 2.75 Å [NbS₄ tetrahedron]. S has 1 Nb at 2.28 Å, 1 Cu at 2.31 Å (Nb–S–Cu 74°) and 4 K at 3.36 to 3.49 Å. The shortest K–Cu distance is 3.88 Å and K–Nb 3.88 Å.", "Formation energy: −1.061 eV per atom, from bcc K (space group Im-3m), fcc Cu (space group Fm-3m), bcc Nb (space group Im-3m) and orthorhombic S₈ (space group Fddd).", "Magnetism: no moments survive from a start with parallel spins.", "Band gap (PBEsol): 1.95 eV, indirect, from a point near k = (0.47, 0, 0.33) to the zone-boundary point k = (0, 0, 1). The least direct gap is 2.20 eV, at a point near k = (0.47, 0, 0). Here k is in the reciprocal axes of the conventional cell."]}, "run_times": {"this_calculation": ["PBEsol single point, 2 runs (16 atoms): 21 s (20 k-points, spin-polarised) and 33 s (160 k-points) on 4 vCPUs (Intel Xeon).", "PBEsol relaxation (16 atoms, 20 k-points, 6 steps): 10 s on 4 vCPUs (AMD EPYC).", "PBEsol single point with band energies, 2 runs (16 atoms, 20 k-points): 19 s (bands at 27 k-points) and 24 s (bands at 44 k-points) on 4 vCPUs (Intel Xeon).", "Together these used 7.1 vCPU-minutes."]}}